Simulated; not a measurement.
{"formula": "Ti8Rh3Pd", "space_group": "P4/mmm", "property": "relaxed structure and formation energy", "method": {"name": "r²SCAN", "program": "dft", "known_error": "On alloys and other crystals with few anions or none in our tests, it missed measured formation enthalpies by 0.05 eV per atom and volumes by 1.5% on average. Its competing phases and elements may have used any of our builds. Put on one zero, their energies agreed within 0.13 meV per atom in nine of ten, but about one magnetic run in fifty ended in another state."}, "notes": ["A learned potential took the relaxation's first steps, and DFT finished it. No distortion of lower symmetry was looked for, except any that an order of spins or orbitals brings, so the crystal may be unstable against one.", "The hull is built from a list of measured and predicted phases of these elements, in the same method. Most of those were relaxed by a learned potential and then loosely by DFT, which in a few left the potential's cell as it was.", "In our tests the cohesive energies of 22 transition metals missed by 0.4 eV per atom on average, and a compound carries its elements' errors in proportion.", "The states at the Fermi level are averaged over about 0.1 eV.", "A label such as Ti1 counts that element's sites, in the structure's order.", "The formation energy is relative to ω-Ti (lower in r²SCAN than its usual form), fcc Rh and fcc Pd (ferromagnetic in r²SCAN, unlike the real metal; the moments lower that metal by about 10 meV per Pd atom).", "Our list of phases has no other structure of this formula, so none was compared."], "values": {"formation_energy_eV_per_atom": -0.611, "energy_above_hull_meV_per_atom": 2, "cohesive_energy_eV_per_atom": 5.44, "band_gap_eV": 0.0, "states_at_fermi_level_per_eV_per_atom": 0.48, "unenhanced_sommerfeld_coefficient_mJ_per_K2_per_mol_of_atoms": 1.14, "density_g_per_cm3": 7.18, "volume_Å3_per_atom": 15.38, "magnetic_order": "none", "dimensions_of_bonding": 3, "is_polar": false, "nearest_neighbours_Å": {"Ti–Rh": 2.68, "Ti–Pd": 2.73}, "neighbours": {"Ti1 and Ti3": "5 Rh (4 at 2.68 and 1 at 3.31 Å) and 9 Ti at 2.77 to 3.17 Å", "Ti2": "4 Rh at 2.68 Å and 9 Ti (4 at 2.77, 4 at 3.06 and 1 at 3.17 Å)", "Ti4": "4 Pd at 2.73 Å, 9 Ti (4 at 2.77, 4 at 3.06 and 1 at 3.34 Å) and 1 Rh at 3.33 Å", "Rh1 and Rh2": "10 Ti (8 at 2.68 and 2 at 3.31 to 3.33 Å) and 4 Rh at 3.06 Å", "Pd": "8 Ti at 2.73 Å and 4 Pd at 3.06 Å"}, "lowest_mixture_of_other_formulas": [{"formula": "Ti2Rh", "space_group": "I4/mmm", "share_of_atoms": 0.75, "formation_energy_eV_per_atom": -0.667, "structure_is_from": "the Materials Project"}, {"formula": "Ti2Pd", "space_group": "I4/mmm", "share_of_atoms": 0.25, "formation_energy_eV_per_atom": -0.453, "structure_is_from": "the Materials Project"}], "energy_above_that_mixture_meV_per_atom": 2}, "structure": {"cell": {"a": 3.055, "c": 19.778}, "sites": [["Ti", "2g", 0, 0, 0.1674], ["Ti", "2g", 0, 0, 0.3276], ["Ti", "2h", 0.5, 0.5, 0.08], ["Ti", "2h", 0.5, 0.5, 0.4157], ["Rh", "1a", 0, 0, 0], ["Rh", "2h", 0.5, 0.5, 0.2472], ["Pd", "1b", 0, 0, 0.5]], "relaxed_in": "r²SCAN", "before_relaxation": {"source": "a guess, made by putting other elements into another crystal's structure, and relaxing or resizing it with learned potentials", "space_group": "P4/mmm", "cell": {"a": 3.073, "c": 19.597}, "sites": [["Ti", "2g", 0, 0, 0.1679], ["Ti", "2g", 0, 0, 0.327], ["Ti", "2h", 0.5, 0.5, 0.0796], ["Ti", "2h", 0.5, 0.5, 0.4155], ["Rh", "1a", 0, 0, 0], ["Rh", "2h", 0.5, 0.5, 0.2473], ["Pd", "1b", 0, 0, 0.5]]}}, "notes_on_the_results": {"notes": ["The relaxed crystal is itself among the listed phases, one built by analogy with a form of Ti₈NiCu₃.", "No lower state came from starting with parallel or opposed spins."]}, "run_times": {"relaxation_and_ground_state": ["The learned potential PET-MAD, first guess at the structure, which DFT may not use (12 atoms): 11 s on 4 vCPUs (Intel Xeon).", "r²SCAN single point, 9 runs (12 atoms): from 7 s (200 k-points, light settings) to 25 s (512 k-points) on 4 vCPUs (AMD EPYC), summing to 2.6 min.", "r²SCAN single point, 4 runs (24 atoms, spin-polarised, light settings): from 13 s (128 k-points) to 19 s (100 k-points) on 16 vCPUs (AMD EPYC), summing to 67 s.", "r²SCAN relaxation, 2 runs (12 atoms): 13 s (196 k-points, 6 steps) and 15 s (512 k-points, 5 steps) on 16 vCPUs (AMD EPYC).", "r²SCAN single point with band energies (12 atoms, 242 k-points, bands at 147 k-points): 11 s on 16 vCPUs (AMD EPYC).", "Together these used 39 vCPU-minutes."]}}